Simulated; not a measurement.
{"material": "amorphous NbTaO₅ on 4H-SiC", "family": "amorphous insulators on GaN and silicon carbide", "design": {"channel": "4H-SiC", "host": "Nb", "guest": "Ta", "share": 0.5, "nitrogen": 0}, "what": "one periodic stack of amorphous NbTaO₅ and 4H-SiC(0001), with two interfaces", "formula": "Nb13Ta13C120H24O77Si120", "method": "Quenched from the melt with the learned potential PET-MAD, and partly relaxed in r²SCAN with the channel's inner planes held. The barriers use this stack's line-up, HSE06 edges for the channel, and dielectric-dependent PBE0 edges for the vibrating glass. The channel is two mirrored halves, whose backs are capped with hydrogen and face each other across a gap.", "check_against_measurements": {"summary": "Barriers for holes were compared with 18 photoemission values from three groups, mostly of simple oxides on GaN. A change of insulator within one group's values was 0.63 eV off, against 1.03 eV for predicting no change, but among the metal oxides alone it was hardly better than predicting no change. Barriers for electrons failed the same check (1.6 eV off, no better than no change), and oxynitrides, the interface's own dipole and the other properties are unchecked.", "properties": {"barrier for holes": {"bar": "missed, with an error in a change of 0.63 eV, where 0.5 was allowed and predicting no change gives 1.03", "least_change_taken_as_resolved": "0.65 eV"}}, "failed": {"barrier for electrons": "an error in a change of 1.63 eV, against a bar of 0.50 and 1.60 for predicting no change"}}, "known_limit": "Against 12 measured cases on GaN and SiC, ten of this method's conduction edges were within about 0.8 eV, as often high as low. MgO's was about 3 eV too low, and that of an oxide of Al and Ti 1.5 eV too high. So a change in the barrier for electrons between insulators was no better than predicting none.", "caveats": ["By our own rule, a cell is partly crystallised if its cations' strongest Bragg peak is over half a perfect crystal's. Glassy ones have 0.15 to 0.4 of it, and some lie between.", "The hybrid's gaps of these glasses can miss those of real films by about 2 eV either way. Silica's is 9.9 eV against a measured 8.9 (Afanas'ev and Stesmans, 2000), and MgO's barriers on GaN are 2.3 eV for holes and 0.1 for electrons, against a measured 1.2 and 2.8 (Supardan and colleagues, 2019)."], "quench_ps": 13.8, "partly_crystallised": false, "strongest_bragg_peak_of_the_cations": 0.343, "barriers_ev": {"electrons": -0.19, "holes": 2.14}, "r2scan_gap_at_one_k_point_ev": 1.829, "largest_force_left_ev_angstrom": 0.329, "structure_from_learned_potential": {"lattice_angstrom": [[9.228, 5.328, 0.0], [-9.228, 5.328, 0.0], [0.0, 0.0, 46.265]], "sites_fractional": [["Si", 0.0014, 0.5077, 0.5933], ["Si", 0.1682, 0.8365, 0.5931], ["Si", 0.0042, 0.0071, 0.5933], ["Si", 0.1706, 0.3393, 0.59], ["Si", 0.3397, 0.6734, 0.5934], ["Si", 0.3328, 0.1667, 0.5924], ["Si", 0.5026, 0.5066, 0.5908], ["Si", 0.6681, 0.8384, 0.5921], ["Si", 0.5012, 0.9985, 0.5932], ["Si", 0.6654, 0.3366, 0.5931], ["Si", 0.8317, 0.6687, 0.5925], ["Si", 0.8424, 0.1723, 0.594], ["C", 0.17, 0.671, 0.5797], ["C", 0.3352, 0.0013, 0.5792], ["C", 0.169, 0.1698, 0.578], ["C", 0.3367, 0.5063, 0.5784], ["C", 0.5025, 0.8365, 0.5778], ["C", 0.4995, 0.3352, 0.579], ["C", 0.6693, 0.672, 0.5782], ["C", 0.837, 0.0044, 0.5793], ["C", 0.6702, 0.17, 0.5813], ["C", 0.8324, 0.5019, 0.579], ["C", 0.0006, 0.8366, 0.5799], ["C", 0.0022, 0.3404, 0.5789], ["Si", 0.1674, 0.6675, 0.5385], ["Si", 0.3335, 0.9997, 0.5382], ["Si", 0.1669, 0.1666, 0.5377], ["Si", 0.3341, 0.5016, 0.5377], ["Si", 0.5001, 0.8337, 0.5378], ["Si", 0.4997, 0.3333, 0.538], ["Si", 0.6674, 0.6679, 0.5377], ["Si", 0.834, 0.0008, 0.5383], ["Si", 0.6675, 0.1672, 0.5389], ["Si", 0.833, 0.5, 0.5382], ["Si", 0.9999, 0.834, 0.5385], ["Si", 0.9997, 0.3346, 0.5381], ["C", 0.1667, 0.5, 0.5244], ["C", 0.3333, 0.8333, 0.5244], ["C", 0.1667, 1.0, 0.5244], ["C", 0.3333, 0.3333, 0.5244], ["C", 0.5, 0.6667, 0.5244], ["C", 0.5, 0.1667, 0.5244], ["C", 0.6667, 0.5, 0.5244], ["C", 0.8333, 0.8333, 0.5244], ["C", 0.6667, 1.0, 0.5244], ["C", 0.8333, 0.3333, 0.5244], ["C", 0.0, 0.6667, 0.5244], ["C", 0.0, 0.1667, 0.5244], ["Si", 0.1667, 0.5, 0.4835], ["Si", 0.3333, 0.8333, 0.4835], ["Si", 0.1667, 1.0, 0.4835], ["Si", 0.3333, 0.3333, 0.4835], ["Si", 0.5, 0.6667, 0.4835], ["Si", 0.5, 0.1667, 0.4835], ["Si", 0.6667, 0.5, 0.4835], ["Si", 0.8333, 0.8333, 0.4835], ["Si", 0.6667, 1.0, 0.4835], ["Si", 0.8333, 0.3333, 0.4835], ["Si", 0.0, 0.6667, 0.4835], ["Si", 0.0, 0.1667, 0.4835], ["C", 0.1667, 0.6667, 0.4699], ["C", 0.3333, 0.0, 0.4699], ["C", 0.1667, 0.1667, 0.4699], ["C", 0.3333, 0.5, 0.4699], ["C", 0.5, 0.8333, 0.4699], ["C", 0.5, 0.3333, 0.4699], ["C", 0.6667, 0.6667, 0.4699], ["C", 0.8333, 0.0, 0.4699], ["C", 0.6667, 0.1667, 0.4699], ["C", 0.8333, 0.5, 0.4699], ["C", 0.0, 0.8333, 0.4699], ["C", 0.0, 0.3333, 0.4699], ["Si", 0.1667, 0.6667, 0.4291], ["Si", 0.3333, 0.0, 0.4291], ["Si", 0.1667, 0.1667, 0.4291], ["Si", 0.3333, 0.5, 0.4291], ["Si", 0.5, 0.8333, 0.4291], ["Si", 0.5, 0.3333, 0.4291], ["Si", 0.6667, 0.6667, 0.4291], ["Si", 0.8333, 0.0, 0.4291], ["Si", 0.6667, 0.1667, 0.4291], ["Si", 0.8333, 0.5, 0.4291], ["Si", 0.0, 0.8333, 0.4291], ["Si", 0.0, 0.3333, 0.4291], ["C", 1.0, 0.5, 0.4156], ["C", 0.1667, 0.8333, 0.4156], ["C", 0.0, 0.0, 0.4156], ["C", 0.1667, 0.3333, 0.4156], ["C", 0.3333, 0.6667, 0.4156], ["C", 0.3333, 0.1667, 0.4156], ["C", 0.5, 0.5, 0.4156], ["C", 0.6667, 0.8333, 0.4156], ["C", 0.5, 1.0, 0.4156], ["C", 0.6667, 0.3333, 0.4156], ["C", 0.8333, 0.6667, 0.4156], ["C", 0.8333, 0.1667, 0.4156], ["Si", 1.0, 0.5, 0.3746], ["Si", 0.1667, 0.8333, 0.3746], ["Si", 0.0, 0.0, 0.3746], ["Si", 0.1667, 0.3333, 0.3746], ["Si", 0.3333, 0.6667, 0.3746], ["Si", 0.3333, 0.1667, 0.3746], ["Si", 0.5, 0.5, 0.3746], ["Si", 0.6667, 0.8333, 0.3746], ["Si", 0.5, 1.0, 0.3746], ["Si", 0.6667, 0.3333, 0.3746], ["Si", 0.8333, 0.6667, 0.3746], ["Si", 0.8333, 0.1667, 0.3746], ["C", 0.1667, 0.6667, 0.361], ["C", 0.3333, 0.0, 0.361], ["C", 0.1667, 0.1667, 0.361], ["C", 0.3333, 0.5, 0.361], ["C", 0.5, 0.8333, 0.361], ["C", 0.5, 0.3333, 0.361], ["C", 0.6667, 0.6667, 0.361], ["C", 0.8333, 0.0, 0.361], ["C", 0.6667, 0.1667, 0.361], ["C", 0.8333, 0.5, 0.361], ["C", 0.0, 0.8333, 0.361], ["C", 0.0, 0.3333, 0.361], ["H", 0.1667, 0.6667, 0.3379], ["H", 0.3333, 0.0, 0.3379], ["H", 0.1667, 0.1667, 0.3379], ["H", 0.3333, 0.5, 0.3379], ["H", 0.5, 0.8333, 0.3379], ["H", 0.5, 0.3333, 0.3379], ["H", 0.6667, 0.6667, 0.3379], ["H", 0.8333, 0.0, 0.3379], ["H", 0.6667, 0.1667, 0.3379], ["H", 0.8333, 0.5, 0.3379], ["H", 0.0, 0.8333, 0.3379], ["H", 0.0, 0.3333, 0.3379], ["Si", 0.9947, 0.502, 0.9997], ["Si", 0.1653, 0.837, 0.9997], ["Si", 0.0007, 0.0009, 0.9996], ["Si", 0.163, 0.3346, 0.9996], ["Si", 0.3296, 0.6673, 0.0002], ["Si", 0.3316, 0.1691, 0.9998], ["Si", 0.4979, 0.5065, 0.9989], ["Si", 0.6624, 0.8349, 0.9998], ["Si", 0.4994, 0.0046, 0.0007], ["Si", 0.666, 0.3334, 0.0009], ["Si", 0.8286, 0.6644, 0.0004], ["Si", 0.8315, 0.1663, 0.0003], ["C", 0.1635, 0.6683, 0.0128], ["C", 0.332, 0.0025, 0.0138], ["C", 0.1649, 0.1692, 0.0135], ["C", 0.3297, 0.5001, 0.0135], ["C", 0.497, 0.8352, 0.0137], ["C", 0.4991, 0.3376, 0.0123], ["C", 0.6645, 0.6696, 0.0134], ["C", 0.8323, 0.9999, 0.0126], ["C", 0.6669, 0.1681, 0.0146], ["C", 0.8301, 0.5, 0.0146], ["C", 0.9971, 0.8328, 0.0133], ["C", 0.9974, 0.3349, 0.0129], ["Si", 0.1661, 0.6671, 0.0541], ["Si", 0.333, 0.0003, 0.0544], ["Si", 0.1665, 0.1673, 0.0543], ["Si", 0.3327, 0.4997, 0.0542], ["Si", 0.4995, 0.8336, 0.0544], ["Si", 0.4998, 0.3344, 0.0539], ["Si", 0.6662, 0.6672, 0.0542], ["Si", 0.8331, 0.9997, 0.0541], ["Si", 0.667, 0.167, 0.0548], ["Si", 0.8329, 0.4999, 0.0548], ["Si", 0.9995, 0.8332, 0.0542], ["Si", 0.9995, 0.3337, 0.0542], ["C", 0.1667, 0.5, 0.0679], ["C", 0.3333, 0.8333, 0.0679], ["C", 0.1667, 1.0, 0.0679], ["C", 0.3333, 0.3333, 0.0679], ["C", 0.5, 0.6667, 0.0679], ["C", 0.5, 0.1667, 0.0679], ["C", 0.6667, 0.5, 0.0679], ["C", 0.8333, 0.8333, 0.0679], ["C", 0.6667, 1.0, 0.0679], ["C", 0.8333, 0.3333, 0.0679], ["C", 0.0, 0.6667, 0.0679], ["C", 0.0, 0.1667, 0.0679], ["Si", 0.1667, 0.5, 0.1088], ["Si", 0.3333, 0.8333, 0.1088], ["Si", 0.1667, 1.0, 0.1088], ["Si", 0.3333, 0.3333, 0.1088], ["Si", 0.5, 0.6667, 0.1088], ["Si", 0.5, 0.1667, 0.1088], ["Si", 0.6667, 0.5, 0.1088], ["Si", 0.8333, 0.8333, 0.1088], ["Si", 0.6667, 1.0, 0.1088], ["Si", 0.8333, 0.3333, 0.1088], ["Si", 0.0, 0.6667, 0.1088], ["Si", 0.0, 0.1667, 0.1088], ["C", 0.1667, 0.6667, 0.1225], ["C", 0.3333, 0.0, 0.1225], ["C", 0.1667, 0.1667, 0.1225], ["C", 0.3333, 0.5, 0.1225], ["C", 0.5, 0.8333, 0.1225], ["C", 0.5, 0.3333, 0.1225], ["C", 0.6667, 0.6667, 0.1225], ["C", 0.8333, 0.0, 0.1225], ["C", 0.6667, 0.1667, 0.1225], ["C", 0.8333, 0.5, 0.1225], ["C", 0.0, 0.8333, 0.1225], ["C", 0.0, 0.3333, 0.1225], ["Si", 0.1667, 0.6667, 0.1633], ["Si", 0.3333, 0.0, 0.1633], ["Si", 0.1667, 0.1667, 0.1633], ["Si", 0.3333, 0.5, 0.1633], ["Si", 0.5, 0.8333, 0.1633], ["Si", 0.5, 0.3333, 0.1633], ["Si", 0.6667, 0.6667, 0.1633], ["Si", 0.8333, 0.0, 0.1633], ["Si", 0.6667, 0.1667, 0.1633], ["Si", 0.8333, 0.5, 0.1633], ["Si", 0.0, 0.8333, 0.1633], ["Si", 0.0, 0.3333, 0.1633], ["C", 1.0, 0.5, 0.1768], ["C", 0.1667, 0.8333, 0.1768], ["C", 0.0, 0.0, 0.1768], ["C", 0.1667, 0.3333, 0.1768], ["C", 0.3333, 0.6667, 0.1768], ["C", 0.3333, 0.1667, 0.1768], ["C", 0.5, 0.5, 0.1768], ["C", 0.6667, 0.8333, 0.1768], ["C", 0.5, 1.0, 0.1768], ["C", 0.6667, 0.3333, 0.1768], ["C", 0.8333, 0.6667, 0.1768], ["C", 0.8333, 0.1667, 0.1768], ["Si", 1.0, 0.5, 0.2177], ["Si", 0.1667, 0.8333, 0.2177], ["Si", 0.0, 0.0, 0.2177], ["Si", 0.1667, 0.3333, 0.2177], ["Si", 0.3333, 0.6667, 0.2177], ["Si", 0.3333, 0.1667, 0.2177], ["Si", 0.5, 0.5, 0.2177], ["Si", 0.6667, 0.8333, 0.2177], ["Si", 0.5, 1.0, 0.2177], ["Si", 0.6667, 0.3333, 0.2177], ["Si", 0.8333, 0.6667, 0.2177], ["Si", 0.8333, 0.1667, 0.2177], ["C", 0.1667, 0.6667, 0.2313], ["C", 0.3333, 0.0, 0.2313], ["C", 0.1667, 0.1667, 0.2313], ["C", 0.3333, 0.5, 0.2313], ["C", 0.5, 0.8333, 0.2313], ["C", 0.5, 0.3333, 0.2313], ["C", 0.6667, 0.6667, 0.2313], ["C", 0.8333, 0.0, 0.2313], ["C", 0.6667, 0.1667, 0.2313], ["C", 0.8333, 0.5, 0.2313], ["C", 0.0, 0.8333, 0.2313], ["C", 0.0, 0.3333, 0.2313], ["H", 0.1667, 0.6667, 0.2544], ["H", 0.3333, 0.0, 0.2544], ["H", 0.1667, 0.1667, 0.2544], ["H", 0.3333, 0.5, 0.2544], ["H", 0.5, 0.8333, 0.2544], ["H", 0.5, 0.3333, 0.2544], ["H", 0.6667, 0.6667, 0.2544], ["H", 0.8333, 0.0, 0.2544], ["H", 0.6667, 0.1667, 0.2544], ["H", 0.8333, 0.5, 0.2544], ["H", 0.0, 0.8333, 0.2544], ["H", 0.0, 0.3333, 0.2544], ["O", 0.8172, 0.4162, 0.7431], ["O", 0.1663, 0.8571, 0.9645], ["Ta", 0.4931, 0.6873, 0.9401], ["O", 0.0443, 0.8978, 0.9097], ["Nb", 0.0439, 0.2097, 0.6529], ["Nb", 0.6809, 0.0768, 0.8367], ["O", 0.6414, 0.8283, 0.9641], ["Nb", 0.9822, 0.1974, 0.7231], ["O", 0.8302, 0.2482, 0.8542], ["O", 0.8046, 0.3312, 0.9187], ["O", 0.1978, 0.3804, 0.6769], ["Ta", 0.2072, 0.0121, 0.658], ["O", 0.3391, 0.0178, 0.9161], ["O", 0.823, 0.1568, 0.9642], ["O", 0.7197, 0.9228, 0.8358], ["O", 0.8796, 0.1804, 0.6287], ["O", 0.0675, 0.2629, 0.8814], ["O", 0.0993, 0.6446, 0.7494], ["O", 0.4791, 0.4071, 0.6795], ["O", 0.6488, 0.348, 0.6293], ["Ta", 0.6971, 0.2681, 0.7681], ["O", 0.4966, 0.5352, 0.9642], ["O", 0.6731, 0.6789, 0.7424], ["O", 0.567, 0.139, 0.7373], ["O", 0.3539, 0.0398, 0.684], ["O", 0.172, 0.3387, 0.625], ["O", 0.7979, 0.5532, 0.677], ["O", 0.5683, 0.8886, 0.7324], ["O", 0.3549, 0.4825, 0.915], ["Nb", 0.1708, 0.007, 0.9401], ["O", 0.1396, 0.1233, 0.6759], ["O", 0.08, 0.4636, 0.9088], ["Nb", 0.5153, 0.8396, 0.6536], ["O", 0.8707, 0.7777, 0.8534], ["O", 0.8168, 0.64, 0.9655], ["O", 0.9966, 0.5309, 0.6283], ["O", 0.5985, 0.3611, 0.7823], ["O", 0.0816, 0.427, 0.7265], ["Ta", 0.4714, 0.988, 0.7097], ["O", 0.6597, 0.8422, 0.6272], ["O", 0.1318, 0.0097, 0.8601], ["O", 0.1567, 0.8387, 0.629], ["O", 0.6959, 0.6618, 0.7997], ["O", 0.3945, 0.2974, 0.8798], ["O", 0.3197, 0.1612, 0.9648], ["O", 0.497, 0.9784, 0.6282], ["O", 0.0446, 0.8379, 0.6746], ["O", 0.6112, 0.044, 0.9094], ["O", 0.5188, 0.0287, 0.9658], ["O", 0.6462, 0.4497, 0.9184], ["Nb", 0.6824, 0.7193, 0.8351], ["O", 0.8651, 0.3791, 0.7941], ["O", 0.0202, 0.0047, 0.9646], ["Ta", 0.3277, 0.4007, 0.7058], ["O", 0.465, 0.6474, 0.8333], ["O", 0.5187, 0.5199, 0.626], ["Ta", 0.5355, 0.4876, 0.8947], ["O", 0.4091, 0.488, 0.7858], ["Ta", 0.5657, 0.5064, 0.7663], ["Nb", 0.2896, 0.4912, 0.8181], ["O", 0.1778, 0.2459, 0.7291], ["Nb", 0.1604, 0.3498, 0.9229], ["O", 0.1796, 0.1822, 0.916], ["Nb", 0.4008, 0.9187, 0.8934], ["Ta", 0.2171, 0.6505, 0.7152], ["O", 0.3615, 0.689, 0.6284], ["Ta", 0.8376, 0.5115, 0.9383], ["O", 0.3358, 0.666, 0.9652], ["O", 0.6211, 0.5469, 0.8588], ["Nb", 0.0185, 0.7779, 0.8769], ["O", 0.6438, 0.1118, 0.8001], ["O", 0.0804, 0.6081, 0.6856], ["O", 0.5071, 0.004, 0.8566], ["O", 0.9403, 0.6443, 0.9108], ["O", 0.4076, 0.7708, 0.9129], ["O", 0.3233, 0.1473, 0.6276], ["O", 0.3654, 0.7748, 0.6839], ["Ta", 0.6838, 0.8245, 0.718], ["O", 0.466, 0.3967, 0.7349], ["O", 0.8198, 0.6542, 0.6282], ["Ta", 0.0042, 0.4553, 0.7631], ["O", 0.9772, 0.5047, 0.9647], ["Nb", 0.1984, 0.1956, 0.8683], ["O", 0.3577, 0.5789, 0.7197], ["O", 0.2146, 0.8155, 0.8742], ["Ta", 0.6798, 0.1625, 0.941], ["O", 0.1629, 0.4886, 0.7897], ["O", 0.8841, 0.2192, 0.7546], ["O", 0.2392, 0.305, 0.8325], ["O", 0.9594, 0.5701, 0.8629], ["O", 0.8727, 0.9862, 0.7224], ["O", 0.6763, 0.3265, 0.9653], ["Nb", 0.6296, 0.4815, 0.6528], ["O", 0.1626, 0.5009, 0.8478], ["O", 0.3044, 0.847, 0.7295], ["O", 0.608, 0.6839, 0.9084], ["O", 0.1515, 0.3372, 0.9636], ["Nb", 0.9816, 0.656, 0.658], ["O", 0.9246, 0.2054, 0.6854], ["Ta", 0.9973, 0.4225, 0.8701], ["O", 0.6049, 0.0074, 0.68], ["O", 0.6191, 0.7564, 0.681], ["O", 0.0248, 0.0311, 0.6288]]}, "structure_after_r2scan": {"lattice_angstrom": [[9.228, 5.328, 0.0], [-9.228, 5.328, 0.0], [0.0, 0.0, 46.265]], "sites_fractional": [["Si", 0.0016, 0.5028, 0.5922], ["Si", 0.1684, 0.8326, 0.5929], ["Si", 0.0024, 0.0027, 0.592], ["Si", 0.1701, 0.3365, 0.59], ["Si", 0.3402, 0.6704, 0.5929], ["Si", 0.3311, 0.1616, 0.5933], ["Si", 0.5029, 0.5026, 0.5912], ["Si", 0.6691, 0.8358, 0.5909], ["Si", 0.5015, 0.9958, 0.5928], ["Si", 0.6656, 0.333, 0.5926], ["Si", 0.8324, 0.6655, 0.593], ["Si", 0.8423, 0.1691, 0.5934], ["C", 0.1703, 0.6678, 0.5795], ["C", 0.3353, 0.9986, 0.5793], ["C", 0.1693, 0.1675, 0.5782], ["C", 0.3371, 0.503, 0.5786], ["C", 0.5026, 0.834, 0.5774], ["C", 0.4982, 0.3309, 0.5794], ["C", 0.6696, 0.6686, 0.5784], ["C", 0.8365, 0.0019, 0.5784], ["C", 0.6703, 0.1671, 0.5811], ["C", 0.8327, 0.4993, 0.5789], ["C", 0.0008, 0.8331, 0.5799], ["C", 0.0022, 0.3368, 0.5784], ["Si", 0.1677, 0.6671, 0.5383], ["Si", 0.3335, 0.9994, 0.5383], ["Si", 0.1674, 0.1665, 0.5378], ["Si", 0.3342, 0.501, 0.5378], ["Si", 0.4999, 0.8333, 0.5376], ["Si", 0.4991, 0.3324, 0.5382], ["Si", 0.6674, 0.6671, 0.5378], ["Si", 0.8339, 0.0005, 0.5379], ["Si", 0.6676, 0.1667, 0.5388], ["Si", 0.8329, 0.4997, 0.5381], ["Si", 0.9997, 0.833, 0.5384], ["Si", 0.9998, 0.3339, 0.5378], ["C", 0.1667, 0.5, 0.5244], ["C", 0.3333, 0.8333, 0.5244], ["C", 0.1667, 1.0, 0.5244], ["C", 0.3333, 0.3333, 0.5244], ["C", 0.5, 0.6667, 0.5244], ["C", 0.5, 0.1667, 0.5244], ["C", 0.6667, 0.5, 0.5244], ["C", 0.8333, 0.8333, 0.5244], ["C", 0.6667, 1.0, 0.5244], ["C", 0.8333, 0.3333, 0.5244], ["C", 0.0, 0.6667, 0.5244], ["C", 0.0, 0.1667, 0.5244], ["Si", 0.1667, 0.5, 0.4835], ["Si", 0.3333, 0.8333, 0.4835], ["Si", 0.1667, 1.0, 0.4835], ["Si", 0.3333, 0.3333, 0.4835], ["Si", 0.5, 0.6667, 0.4835], ["Si", 0.5, 0.1667, 0.4835], ["Si", 0.6667, 0.5, 0.4835], ["Si", 0.8333, 0.8333, 0.4835], ["Si", 0.6667, 1.0, 0.4835], ["Si", 0.8333, 0.3333, 0.4835], ["Si", 0.0, 0.6667, 0.4835], ["Si", 0.0, 0.1667, 0.4835], ["C", 0.1667, 0.6667, 0.4699], ["C", 0.3333, 0.0, 0.4699], ["C", 0.1667, 0.1667, 0.4699], ["C", 0.3333, 0.5, 0.4699], ["C", 0.5, 0.8333, 0.4699], ["C", 0.5, 0.3333, 0.4699], ["C", 0.6667, 0.6667, 0.4699], ["C", 0.8333, 0.0, 0.4699], ["C", 0.6667, 0.1667, 0.4699], ["C", 0.8333, 0.5, 0.4699], ["C", 0.0, 0.8333, 0.4699], ["C", 0.0, 0.3333, 0.4699], ["Si", 0.1667, 0.6667, 0.4291], ["Si", 0.3333, 0.0, 0.4291], ["Si", 0.1667, 0.1667, 0.4291], ["Si", 0.3333, 0.5, 0.4291], ["Si", 0.5, 0.8333, 0.4291], ["Si", 0.5, 0.3333, 0.4291], ["Si", 0.6667, 0.6667, 0.4291], ["Si", 0.8333, 0.0, 0.4291], ["Si", 0.6667, 0.1667, 0.4291], ["Si", 0.8333, 0.5, 0.4291], ["Si", 0.0, 0.8333, 0.4291], ["Si", 0.0, 0.3333, 0.4291], ["C", 1.0, 0.5, 0.4156], ["C", 0.1667, 0.8333, 0.4156], ["C", 0.0, 0.0, 0.4156], ["C", 0.1667, 0.3333, 0.4156], ["C", 0.3333, 0.6667, 0.4156], ["C", 0.3333, 0.1667, 0.4156], ["C", 0.5, 0.5, 0.4156], ["C", 0.6667, 0.8333, 0.4156], ["C", 0.5, 1.0, 0.4156], ["C", 0.6667, 0.3333, 0.4156], ["C", 0.8333, 0.6667, 0.4156], ["C", 0.8333, 0.1667, 0.4156], ["Si", 1.0, 0.5, 0.3746], ["Si", 0.1667, 0.8333, 0.3746], ["Si", 0.0, 0.0, 0.3746], ["Si", 0.1667, 0.3333, 0.3746], ["Si", 0.3333, 0.6667, 0.3746], ["Si", 0.3333, 0.1667, 0.3746], ["Si", 0.5, 0.5, 0.3746], ["Si", 0.6667, 0.8333, 0.3746], ["Si", 0.5, 1.0, 0.3746], ["Si", 0.6667, 0.3333, 0.3746], ["Si", 0.8333, 0.6667, 0.3746], ["Si", 0.8333, 0.1667, 0.3746], ["C", 0.1667, 0.6667, 0.361], ["C", 0.3333, 0.0, 0.361], ["C", 0.1667, 0.1667, 0.361], ["C", 0.3333, 0.5, 0.361], ["C", 0.5, 0.8333, 0.361], ["C", 0.5, 0.3333, 0.361], ["C", 0.6667, 0.6667, 0.361], ["C", 0.8333, 0.0, 0.361], ["C", 0.6667, 0.1667, 0.361], ["C", 0.8333, 0.5, 0.361], ["C", 0.0, 0.8333, 0.361], ["C", 0.0, 0.3333, 0.361], ["H", 0.1667, 0.6667, 0.3379], ["H", 0.3333, 0.0, 0.3379], ["H", 0.1667, 0.1667, 0.3379], ["H", 0.3333, 0.5, 0.3379], ["H", 0.5, 0.8333, 0.3379], ["H", 0.5, 0.3333, 0.3379], ["H", 0.6667, 0.6667, 0.3379], ["H", 0.8333, 0.0, 0.3379], ["H", 0.6667, 0.1667, 0.3379], ["H", 0.8333, 0.5, 0.3379], ["H", 0.0, 0.8333, 0.3379], ["H", 0.0, 0.3333, 0.3379], ["Si", 0.9949, 0.4992, 0.9998], ["Si", 0.1649, 0.8336, 0.0002], ["Si", 0.0001, 0.9977, 0.9997], ["Si", 0.1626, 0.3318, 0.9997], ["Si", 0.3297, 0.6646, 0.0003], ["Si", 0.3307, 0.1657, 0.9997], ["Si", 0.4972, 0.5025, 0.9993], ["Si", 0.6621, 0.8319, 0.9999], ["Si", 0.4986, 0.0017, 0.0009], ["Si", 0.6653, 0.3303, 0.0011], ["Si", 0.8281, 0.6612, 0.0001], ["Si", 0.8311, 0.1634, 0.0004], ["C", 0.1637, 0.6656, 0.0128], ["C", 0.3316, 0.9999, 0.0139], ["C", 0.1644, 0.1666, 0.0134], ["C", 0.3294, 0.4975, 0.0135], ["C", 0.4969, 0.8329, 0.0136], ["C", 0.4985, 0.3343, 0.0122], ["C", 0.6644, 0.6668, 0.0133], ["C", 0.832, 0.9972, 0.0126], ["C", 0.6665, 0.1654, 0.0147], ["C", 0.83, 0.4975, 0.0145], ["C", 0.9962, 0.8298, 0.0133], ["C", 0.997, 0.3324, 0.0129], ["Si", 0.1661, 0.6665, 0.0541], ["Si", 0.3329, 0.9999, 0.0544], ["Si", 0.1663, 0.1668, 0.0542], ["Si", 0.3325, 0.4991, 0.0542], ["Si", 0.4994, 0.8332, 0.0544], ["Si", 0.4996, 0.3337, 0.0539], ["Si", 0.6663, 0.6667, 0.0542], ["Si", 0.833, 0.9991, 0.0541], ["Si", 0.667, 0.1666, 0.0549], ["Si", 0.8328, 0.4995, 0.0547], ["Si", 0.9992, 0.8325, 0.0542], ["Si", 0.9993, 0.3332, 0.0542], ["C", 0.1667, 0.5, 0.0679], ["C", 0.3333, 0.8333, 0.0679], ["C", 0.1667, 1.0, 0.0679], ["C", 0.3333, 0.3333, 0.0679], ["C", 0.5, 0.6667, 0.0679], ["C", 0.5, 0.1667, 0.0679], ["C", 0.6667, 0.5, 0.0679], ["C", 0.8333, 0.8333, 0.0679], ["C", 0.6667, 1.0, 0.0679], ["C", 0.8333, 0.3333, 0.0679], ["C", 0.0, 0.6667, 0.0679], ["C", 0.0, 0.1667, 0.0679], ["Si", 0.1667, 0.5, 0.1088], ["Si", 0.3333, 0.8333, 0.1088], ["Si", 0.1667, 1.0, 0.1088], ["Si", 0.3333, 0.3333, 0.1088], ["Si", 0.5, 0.6667, 0.1088], ["Si", 0.5, 0.1667, 0.1088], ["Si", 0.6667, 0.5, 0.1088], ["Si", 0.8333, 0.8333, 0.1088], ["Si", 0.6667, 1.0, 0.1088], ["Si", 0.8333, 0.3333, 0.1088], ["Si", 0.0, 0.6667, 0.1088], ["Si", 0.0, 0.1667, 0.1088], ["C", 0.1667, 0.6667, 0.1225], ["C", 0.3333, 0.0, 0.1225], ["C", 0.1667, 0.1667, 0.1225], ["C", 0.3333, 0.5, 0.1225], ["C", 0.5, 0.8333, 0.1225], ["C", 0.5, 0.3333, 0.1225], ["C", 0.6667, 0.6667, 0.1225], ["C", 0.8333, 0.0, 0.1225], ["C", 0.6667, 0.1667, 0.1225], ["C", 0.8333, 0.5, 0.1225], ["C", 0.0, 0.8333, 0.1225], ["C", 0.0, 0.3333, 0.1225], ["Si", 0.1667, 0.6667, 0.1633], ["Si", 0.3333, 0.0, 0.1633], ["Si", 0.1667, 0.1667, 0.1633], ["Si", 0.3333, 0.5, 0.1633], ["Si", 0.5, 0.8333, 0.1633], ["Si", 0.5, 0.3333, 0.1633], ["Si", 0.6667, 0.6667, 0.1633], ["Si", 0.8333, 0.0, 0.1633], ["Si", 0.6667, 0.1667, 0.1633], ["Si", 0.8333, 0.5, 0.1633], ["Si", 0.0, 0.8333, 0.1633], ["Si", 0.0, 0.3333, 0.1633], ["C", 1.0, 0.5, 0.1768], ["C", 0.1667, 0.8333, 0.1768], ["C", 0.0, 0.0, 0.1768], ["C", 0.1667, 0.3333, 0.1768], ["C", 0.3333, 0.6667, 0.1768], ["C", 0.3333, 0.1667, 0.1768], ["C", 0.5, 0.5, 0.1768], ["C", 0.6667, 0.8333, 0.1768], ["C", 0.5, 1.0, 0.1768], ["C", 0.6667, 0.3333, 0.1768], ["C", 0.8333, 0.6667, 0.1768], ["C", 0.8333, 0.1667, 0.1768], ["Si", 1.0, 0.5, 0.2177], ["Si", 0.1667, 0.8333, 0.2177], ["Si", 0.0, 0.0, 0.2177], ["Si", 0.1667, 0.3333, 0.2177], ["Si", 0.3333, 0.6667, 0.2177], ["Si", 0.3333, 0.1667, 0.2177], ["Si", 0.5, 0.5, 0.2177], ["Si", 0.6667, 0.8333, 0.2177], ["Si", 0.5, 1.0, 0.2177], ["Si", 0.6667, 0.3333, 0.2177], ["Si", 0.8333, 0.6667, 0.2177], ["Si", 0.8333, 0.1667, 0.2177], ["C", 0.1667, 0.6667, 0.2313], ["C", 0.3333, 0.0, 0.2313], ["C", 0.1667, 0.1667, 0.2313], ["C", 0.3333, 0.5, 0.2313], ["C", 0.5, 0.8333, 0.2313], ["C", 0.5, 0.3333, 0.2313], ["C", 0.6667, 0.6667, 0.2313], ["C", 0.8333, 0.0, 0.2313], ["C", 0.6667, 0.1667, 0.2313], ["C", 0.8333, 0.5, 0.2313], ["C", 0.0, 0.8333, 0.2313], ["C", 0.0, 0.3333, 0.2313], ["H", 0.1667, 0.6667, 0.2544], ["H", 0.3333, 0.0, 0.2544], ["H", 0.1667, 0.1667, 0.2544], ["H", 0.3333, 0.5, 0.2544], ["H", 0.5, 0.8333, 0.2544], ["H", 0.5, 0.3333, 0.2544], ["H", 0.6667, 0.6667, 0.2544], ["H", 0.8333, 0.0, 0.2544], ["H", 0.6667, 0.1667, 0.2544], ["H", 0.8333, 0.5, 0.2544], ["H", 0.0, 0.8333, 0.2544], ["H", 0.0, 0.3333, 0.2544], ["O", 0.8379, 0.3393, 0.7378], ["O", 0.1661, 0.85, 0.9648], ["Ta", 0.4937, 0.6793, 0.9409], ["O", 0.0487, 0.8849, 0.9102], ["Nb", 0.0417, 0.1912, 0.6506], ["Nb", 0.6761, 0.062, 0.8369], ["O", 0.6422, 0.8229, 0.9639], ["Nb", 0.028, 0.1383, 0.7166], ["O", 0.8253, 0.2349, 0.8535], ["O", 0.8055, 0.3228, 0.9191], ["O", 0.2209, 0.3415, 0.6767], ["Ta", 0.2093, 0.99, 0.6592], ["O", 0.3391, 0.0095, 0.9165], ["O", 0.8225, 0.1514, 0.9643], ["O", 0.7148, 0.9094, 0.8375], ["O", 0.8787, 0.1746, 0.6282], ["O", 0.0652, 0.2501, 0.8811], ["O", 0.0947, 0.5844, 0.7436], ["O", 0.5044, 0.4081, 0.681], ["O", 0.6519, 0.3422, 0.6288], ["Ta", 0.7061, 0.2427, 0.7676], ["O", 0.4957, 0.5273, 0.9641], ["O", 0.6858, 0.6637, 0.7428], ["O", 0.5594, 0.1138, 0.7395], ["O", 0.3512, 0.0173, 0.6861], ["O", 0.1696, 0.3372, 0.6252], ["O", 0.8114, 0.5287, 0.6766], ["O", 0.6037, 0.8935, 0.7301], ["O", 0.3492, 0.4668, 0.9151], ["Nb", 0.169, 0.9984, 0.9409], ["O", 0.114, 0.0795, 0.6761], ["O", 0.0809, 0.4539, 0.9077], ["Nb", 0.5235, 0.8378, 0.6522], ["O", 0.8679, 0.7619, 0.8545], ["O", 0.8159, 0.6348, 0.9651], ["O", 0.9974, 0.5152, 0.6274], ["O", 0.6597, 0.3802, 0.781], ["O", 0.1586, 0.4074, 0.725], ["Ta", 0.4755, 0.965, 0.7108], ["O", 0.6668, 0.8438, 0.626], ["O", 0.1272, 0.9928, 0.8601], ["O", 0.1614, 0.8291, 0.6288], ["O", 0.7011, 0.6582, 0.8012], ["O", 0.3904, 0.2792, 0.881], ["O", 0.3191, 0.1553, 0.9647], ["O", 0.4988, 0.9753, 0.6279], ["O", 0.0568, 0.8116, 0.6763], ["O", 0.6119, 0.0349, 0.91], ["O", 0.5164, 0.0233, 0.966], ["O", 0.6431, 0.4366, 0.9188], ["Nb", 0.681, 0.7071, 0.8367], ["O", 0.884, 0.31, 0.789], ["O", 0.0182, 0.9979, 0.9645], ["Ta", 0.3491, 0.3888, 0.7071], ["O", 0.4634, 0.6316, 0.8334], ["O", 0.5201, 0.5104, 0.6265], ["Ta", 0.53, 0.4715, 0.8953], ["O", 0.424, 0.4586, 0.7889], ["Ta", 0.5847, 0.4982, 0.7674], ["Nb", 0.294, 0.4705, 0.8177], ["O", 0.2227, 0.2023, 0.7261], ["Nb", 0.1555, 0.3373, 0.923], ["O", 0.1715, 0.1675, 0.916], ["Nb", 0.402, 0.9101, 0.8943], ["Ta", 0.2422, 0.6237, 0.7138], ["O", 0.3663, 0.6866, 0.6279], ["Ta", 0.8362, 0.5029, 0.9388], ["O", 0.3361, 0.661, 0.9651], ["O", 0.6141, 0.5288, 0.8591], ["Nb", 0.0205, 0.765, 0.8771], ["O", 0.6315, 0.0893, 0.8001], ["O", 0.1001, 0.5774, 0.6838], ["O", 0.5054, 0.9946, 0.8572], ["O", 0.9345, 0.6309, 0.9102], ["O", 0.4066, 0.7597, 0.9129], ["O", 0.3146, 0.1341, 0.6287], ["O", 0.376, 0.7651, 0.6834], ["Ta", 0.6899, 0.7975, 0.7155], ["O", 0.4878, 0.3835, 0.7369], ["O", 0.8224, 0.6481, 0.6287], ["Ta", 0.0254, 0.3939, 0.7571], ["O", 0.9786, 0.5001, 0.9646], ["Nb", 0.1949, 0.1788, 0.8689], ["O", 0.4104, 0.5868, 0.7174], ["O", 0.2166, 0.8061, 0.8746], ["Ta", 0.678, 0.1554, 0.9415], ["O", 0.1794, 0.4657, 0.7872], ["O", 0.9629, 0.1809, 0.7499], ["O", 0.2375, 0.2838, 0.833], ["O", 0.9643, 0.5592, 0.8623], ["O", 0.8905, 0.9348, 0.7163], ["O", 0.6761, 0.3211, 0.9654], ["Nb", 0.644, 0.4819, 0.6519], ["O", 0.1569, 0.4793, 0.8455], ["O", 0.3258, 0.8101, 0.7327], ["O", 0.6009, 0.6689, 0.9082], ["O", 0.1522, 0.3318, 0.9637], ["Nb", 0.9943, 0.6298, 0.6595], ["O", 0.9427, 0.187, 0.6855], ["Ta", 0.9972, 0.4076, 0.8691], ["O", 0.6059, 0.0008, 0.6791], ["O", 0.6309, 0.7457, 0.6777], ["O", 0.0152, 0.0199, 0.6275]]}, "definitions": "The barrier for holes is the channel's valence edge less the insulator's, and that for electrons is the insulator's conduction edge less the channel's. By our own rule, the glass's valence edge passes over one filled level for every 20 anions, which in oxides usually puts it 0.2 to 0.7 eV under the highest, and with nitrogen can put it further. Its conduction edge passes over up to as many empty levels that are spread over fewer than ten atoms.", "run_times": ["r²SCAN and HSE06 on the channel's crystal (8 atoms): 8 s on 16 vCPUs (Intel Xeon).", "melt, quench and vibrations of the glass with PET-MAD, 6 runs (98 atoms): 1,525 to 1,622 s each on 4 vCPUs (AMD EPYC).", "r²SCAN relaxation of the glass in the DFT code, 6 runs (98 atoms): 204 to 607 s each on 16 vCPUs (AMD EPYC, Intel Xeon).", "levels of the glass in the DFT code, once with HSE06 and twice with dielectric-dependent PBE0, 6 runs (98 atoms): 235 to 574 s each on 16 vCPUs (AMD EPYC, Intel Xeon).", "melt and quench of the insulator on the channel with PET-MAD, 10 runs (271 atoms): 747 to 1,619 s each on 16 vCPUs (AMD EPYC, Intel Xeon).", "r²SCAN relaxation of the stack in the DFT code, 10 runs (367 atoms): 195 to 731 s each on 16 vCPUs (AMD EPYC, Intel Xeon)."]}